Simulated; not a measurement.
{"formula": "C16H16", "space_group": "P-4n2", "property": "band gap under pressure", "method": {"name": "r²SCAN+rVV10, from cells of slightly less and more volume with the shape and atoms relaxed, at 0 K", "program": "dft", "known_error": "In our tests of r²SCAN on nine mostly stiff crystals without moments, the gap's dE/d ln V was on average 1.0 eV from the measured one and its dE/dP 7 meV per GPa, though a soft crystal's error per GPa can be many times that."}, "notes": ["Its molecules, chains or layers are only weakly bound to one another, so the modulus, and any slope per GPa, is rough.", "The remaining notes are on the crystal's structure and ground state.", "In a crystal of molecules, the gap in r²SCAN+rVV10 was typically 35 to 45% narrower than by G₀W₀ in our tests."], "caution": "The crystal's structure or ground state is in some doubt; see the notes after the results.", "structure": {"cell": {"a": 7.583, "c": 9.091}, "sites": [["C", "8i", 0.03, 0.2422, 0.1799], ["C", "8i", 0.0366, 0.247, 0.3326], ["C", "8i", 0.0606, 0.414, 0.9444], ["C", "8i", 0.124, 0.3643, 0.0954], ["H", "8i", 0.0167, 0.6941, 0.8982], ["H", "8i", 0.0602, 0.3292, 0.63], ["H", "8i", 0.053, 0.8352, 0.3958], ["H", "8i", 0.0647, 0.8437, 0.1261]], "relaxed_in": "r²SCAN+rVV10", "starting_structure": "a measured one from the Crystallography Open Database"}, "values": {"gap_slope_with_pressure_meV_per_GPa": -96.5, "gap_slope_with_log_volume_eV": 1.3, "least_direct_gap_slope_with_log_volume_eV": 1.61, "hydrostatic_bulk_modulus_GPa": 13.5}, "ground_state": {"method": "r²SCAN+rVV10", "program": "dft", "energy_above_hull_meV_per_atom": 155, "band_gap_eV": 3.46, "magnetic_order": "none"}, "notes_on_the_results": {"notes": ["With 2% less and more volume (steps of 0.02 in ln V), and the shape and atoms relaxed, the pressure changes by +0.29 and −0.24 GPa, which is a bulk modulus of 13.5 GPa. Each 1% of volume changes a by 0.37% and c by 0.26%.", "The r²SCAN+rVV10 gap changes by −26 meV when squeezed and by +26 meV when stretched, so dE/d ln V is 1.30 eV and dE/dP is −96.5 meV per GPa.", "The least direct gap changes by −33 meV when squeezed and by +31 meV when stretched, so its dE/d ln V is 1.61 eV and its dE/dP is −119.9 meV per GPa.", "The remaining notes are on the crystal's structure and ground state.", "Another structure of this formula, one from the Materials Project in space group P-3m1, whose strongest bonds, judged by their lengths, form layers, lies 116 meV per atom below the crystal."]}, "run_times": {"this_property": ["r²SCAN+rVV10 relaxation in a fixed cell, 7 runs (64 atoms, 72 k-points): from 9 s (1 step) to 46 s (7 steps) on 16 vCPUs, summing to 2.5 min.", "r²SCAN+rVV10 single point with band energies, 3 runs (64 atoms, 3×3×3 k-mesh, bands at 22 k-points): 18 to 25 s each on 16 vCPUs (Intel Xeon), summing to 67 s.", "Together these used 58 vCPU-minutes."]}}